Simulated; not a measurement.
{"step": "Mo(N(CH3)2)4* → Mo(N(CH3)2)3* + N(CH3)2*", "covered_by": "Si*, 26 in the cell, or 15.7 a nm²", "face": "tetragonal MoSi₂(112)", "about": "Part of a network of reactions for the thermal atomic layer deposition of MoSi2 on itself. The slab was cut from the crystal at rev-vdW-DF2's lattice (a = 3.215, c = 7.867 Å), and is 8.3 Å thick, with its lowest 57% of atoms held and Si outermost. In rev-vdW-DF2 it had the lowest surface energy of 19 endings of 9 low-index faces that aren't polar, each in its smallest cell, at chemical potentials midway between those of the film's equilibria with its two neighbouring solids. In rev-vdW-DF2's tests of this slab with Cl, CO and an adatom, a finer k-mesh than the energies' moved an energy of adsorption by up to 0.02 eV (1.8%), a wider cell (where the site was the same) by 0.03 eV (2.3%), and more held layers by 0.09 eV (7.4%), where the percentages are of those energies' mean size. Its outer atoms shift off their symmetric places, in patterns that lie within 0.02 eV a cell of one another. The film is taken to be this form of the crystal, though it may grow in another, or be amorphous.", "method": "Plane-wave PAW DFT in our DFT code. rev-vdW-DF2 made the structures and vibrations, from starts that learned potentials proposed, and r²SCAN+rVV10, optB88-vdW and RPBE are single points on those structures. optB88-vdW is close kin to rev-vdW-DF2, so their agreement shows little. RPBE has no dispersion, so it binds large fragments too weakly, to the slab and to each other. A star marks what is adsorbed. Energies are electronic, with no zero-point energy unless they say so. PET-MAD ran with D3 dispersion. The slab is Mo32Si80, with its lowest 64 atoms held, in a cell of 1.65 nm² by 30 Å, with a dipole correction. Its k-mesh is 2×2 shifted for structures and 2×2 shifted for energies, which are extrapolated from a Gaussian smearing of 0.2 eV. Each energy had a search for lower electronic states. rev-vdW-DF2's also tested for a magnet, and the other methods have spin only where it found one. In a bond or a structure the slab's atoms are marked (s) and the layer's (l), and z is from the slab's highest atom under the layer alone. Atoms count as bonded within 1.22 times the sum of their covalent radii plus 0.1 Å, and hollows of different stacking aren't told apart. Wavenumbers are with the slab held still, so by the reduced mass the stretch of a bond to one of its atoms is too low, by up to about half where that atom is much the lighter. The layer is held still too, so the stretch of a heavy atom's bond to one of its light atoms can be several times too low. The layer serves as the surface. Its atoms stay near their places in the lowest arrangement found in which all touch the slab, and none of the slab's moves by over about 1.8 Å. Each energy is taken against that layer alone. Whatever the equation names is added to the whole layer. Whether such a layer would form, or last at a process's temperature, isn't tested here. Each reactant and product is at its lowest found, in a cell of its own with the whole layer.", "the_layer_alone_in_rev-vdW-DF2": {"copies_by_their_bonds": {"Si to 1 Si": 10, "Si to 1 Mo and 2 Si": 4, "Si to 1 Mo and 3 Si": 4, "Si to 1 Mo and 4 Si": 2, "Si to 2 Si": 2, "Si to 1 Mo and 1 Si": 2, "Si to 4 Si": 1, "Si to 3 Si": 1}, "contacts_of_bonding_length_between_copies": {"Si–Si": 41}, "it_rebuilds_the_face": "It moves atoms of the slab by up to about 1.4 Å."}, "search": "The learned potential PET-MAD began 18 scans and 40 guesses with the bonds half made, and refined the lowest. DFT tried 4 of its lowest paths, and a lower one may exist. Moves between sites are taken to be faster than the step.", "known_errors": ["Against 15 barriers of small molecules on Ru, Rh, Ir and NiAl, derived from measurements (three are those of functionals that match molecular beams, one of them RPBE), the mean absolute error was 0.41 eV (46% of the mean size) in rev-vdW-DF2, 0.50 (55%) in r²SCAN+rVV10, 0.35 (39%) in optB88-vdW and 0.16 (18%) in RPBE. On average rev-vdW-DF2 put the 7 from the gas 0.56 eV (77%) too low, the 5 splittings on the surface 0.29 eV (31%) too low and the 3 recombinations 0.28 eV (22%) too high. In rev-vdW-DF2, 29 differences between them of over 0.2 eV (0.87 on average) were 58% off, and 86% had the right sign. So rev-vdW-DF2 missed our pass mark (0.2 eV and 25%, with differences under 50% off and 85% right in sign). RPBE met it. Trends between faces are barely tested. No measured case had a halogen, a precursor or a large ligand, or was on Mo or a silicide.", "In all 26 whole reactions that were checked against tabulated enthalpies (of metal halides, carbonyls and RuO₄), all four methods put the way from the gaseous precursor to the film too far uphill, by a mean 1.6 to 1.9 eV a molecule (47% to 57% of the mean size). Their spread doesn't show this error, and how it's shared among the steps is unknown.", "That check is of clean faces. Among spectators only two values were checked, water's binding among O on Ru and CO's barrier to burning among O on Rh (with 0.44 of a layer, against the measured 0.5), and the mean absolute error was 0.18 eV (20% of the mean size) in rev-vdW-DF2, 0.33 (37%) in r²SCAN+rVV10, 0.18 (21%) in optB88-vdW and 0.27 (30%) in RPBE. These are too few for a pass.", "A lower arrangement may exist. A fragment that is no step's reactant has seldom had such a start.", "Of 161 random states and tops on covered faces, a search twice as long from another seed found one lower by over 0.1 eV for 29 (18%), by 1.12 eV at most, and only a higher one for 25. It found one for 1 of the 2 that had none.", "In 14 random cases with no spin in the narrower cells, VASP's r²SCAN+rVV10 gave the saddles' heights over their two ends within 0.008 eV of this program's on average (1.0% of their mean size), and 0.04 eV at worst."], "outcome": "The top is a saddle that was converged on DFT's forces, with a negative curvature along its mode. DFT relaxations from its two sides gave the structures before and after it. Those could stop at 0.05 eV/Å, so either may be a shelf and no true minimum.", "top_above_the_reactants_eV": {"covered": {"rev-vdW-DF2": 0.66, "r²SCAN+rVV10": 0.69, "optB88-vdW": 1.06, "RPBE": 0.58, "range": "0.48 eV, 64% of their mean size (0.40 eV without RPBE)"}}, "top_above_the_free_molecule_eV": {"covered": {"rev-vdW-DF2": -2.22, "r²SCAN+rVV10": -2.52, "optB88-vdW": -2.3, "RPBE": 0.26, "range": "2.78 eV, 152% of their mean size (0.30 eV without RPBE)", "signs": "differ, but only by RPBE's"}}, "top_above_the_products_eV": {"covered": {"rev-vdW-DF2": 2.15, "r²SCAN+rVV10": 2.07, "optB88-vdW": 2.68, "RPBE": 2.45, "range": "0.61 eV, 26% of their mean size (0.61 eV without RPBE)"}}, "reaction_energy_eV": {"covered": {"rev-vdW-DF2": -1.49, "r²SCAN+rVV10": -1.38, "optB88-vdW": -1.62, "RPBE": -1.87, "range": "0.49 eV, 31% of their mean size (0.24 eV without RPBE)", "signs": "agree"}, "clean": {"rev-vdW-DF2": -2.41, "r²SCAN+rVV10": -2.62, "optB88-vdW": -2.32, "RPBE": -2.77}}, "rates": {"about": "By transition-state theory, at kT/h over the highest in free energy of the top and the two sides, with no tunnelling, diffusion or count of equivalent paths. Where two fragments meet, a constant is per site, and is to be multiplied by both coverages. The adsorbate's atoms vibrate harmonically on a rigid slab, with imaginary modes and those under 50 cm⁻¹ raised to that, which understates the entropy of what is loosely bound. They leave out the layer's own vibrations and the entropy of its arrangements.", "°C": [200, 300, 400], "forward": {"rev-vdW-DF2_zero_point_change_to_the_top_eV": -0.04, "rev-vdW-DF2_prefactor_over_the_top_at_300_°C_per_s": "1.3e+13", "log10_rate_constant_per_s": {"rev-vdW-DF2": [6.4, 7.6, 8.5], "r²SCAN+rVV10": [6.1, 7.4, 8.3], "optB88-vdW": [2.2, 4.1, 5.5], "RPBE": [7.3, 8.4, 9.1], "range": [5.1, 4.3, 3.6], "range_without_RPBE": [4.2, 3.5, 3.0]}}, "backward": {"rev-vdW-DF2_zero_point_change_to_the_top_eV": -0.02, "rev-vdW-DF2_prefactor_over_the_top_at_300_°C_per_s": "1.5e+12", "log10_rate_constant_per_s": {"rev-vdW-DF2": [-10.4, -6.5, -3.7], "r²SCAN+rVV10": [-9.6, -5.8, -3.1], "optB88-vdW": [-16.1, -11.2, -7.7], "RPBE": [-13.7, -9.2, -6.0], "range": [6.5, 5.4, 4.6], "range_without_RPBE": [6.5, 5.4, 4.6]}}, "from_the_gas": {"about": "Of an ideal gas that is trapped at every collision, and then either leaves or takes this step, on 15 sites a nm².", "collisions_per_site_and_s_at_10_Pa": [4900.0, 4400.0, 4100.0], "log10_chance_per_collision": {"rev-vdW-DF2": [0.0, 0.0, 0.0], "r²SCAN+rVV10": [0.0, 0.0, 0.0], "optB88-vdW": [0.0, 0.0, 0.0], "RPBE": [-12.9, -12.2, -11.6], "range": [12.9, 12.2, 11.6], "range_without_RPBE": [0.0, 0.0, 0.0]}}}, "in_rev-vdW-DF2": {"apart": {"Mo(N(CH3)2)4*": "Mo to 3 Si; N to 1 Si (×2)", "Mo(N(CH3)2)3*": "Mo to 5 Si; N to 1 Si (×3)", "N(CH3)2*": "N to 1 Si"}, "along_the_path": {"before": {"eV_against_the_top_on_the_structures_mesh": -0.28, "parting_Mo1–N15_Å": 2.39, "bonded": "Mo to 3 Si; N to 1 Si (×2)"}, "top": {"eV_against_the_top_on_the_structures_mesh": 0.0, "parting_Mo1–N15_Å": 3.59, "bonded": "Mo to 3 Si; N to 1 Si (×2)"}, "after": {"eV_against_the_top_on_the_structures_mesh": -0.55, "parting_Mo1–N15_Å": 4.07, "bonded": "Mo to 3 Si; N to 2 Si; N to 1 Si"}}, "at_the_top": {"bonds_to_the_slab_Å": {"Mo1–Si(l)": [2.47, 2.58, 2.78], "N15–Si(l)": [1.78], "N24–Si(l)": [1.86]}, "own_bonds_Å": {"Mo1–N6": 1.93, "C2–N6": 1.46, "N6–C7": 1.47, "C11–N15": 1.46, "N15–C16": 1.46, "Mo1–N24": 2.19, "C20–N24": 1.48, "N24–C25": 1.48, "Mo1–N33": 2.02, "C29–N33": 1.45, "N33–C34": 1.46}, "bader_charge_e": -0.81, "bader_charges_e": {"Mo1": 1.26, "C2": 0.31, "N6": -1.01, "C7": 0.31, "C11": 0.33, "N15": -1.38, "C16": 0.32, "C20": 0.29, "N24": -1.35, "C25": 0.3, "C29": 0.33, "N33": -1.03, "C34": 0.32}, "work_function_eV": {"the_layer_alone": 4.7, "with_it": 3.33}, "wavenumbers_cm-1": "25i 51 60 71 77 91 94 109 123 141 149 159 183 198 208 210 220 222 238 240 247 251 258 264 268 283 293 295 314 334 336 339 352 377 458 503 509 512 563 886 917 925 932 1003 1006 1014 1036 1042 1047 1069 1070 1088 1094 1105 1105 1122 1130 1132 1144 1202 1206 1214 1228 1368 1376 1381 1383 1393 1396 1403 1408 1410 1411 1412 1417 1419 1424 1425 1430 1433 1437 1438 1442 1444 1446 1452 1458 2851 2867 2870 2871 2879 2881 2889 2904 2914 2917 2918 2922 2935 2940 2980 2986 2993 2996 3009 3012 3021 3030 3035 3041", "structure_Å": "Mo1 0.00 0.00 4.12; C2 -1.05 -2.75 4.87; H3 -1.06 -3.28 5.85; H4 -1.96 -3.05 4.31; H5 -0.17 -3.07 4.30; N6 -1.03 -1.31 5.09; C7 -2.13 -0.90 5.97; H8 -3.09 -1.22 5.54; H9 -2.14 0.19 6.10; H10 -2.02 -1.38 6.96; C11 -2.59 3.01 4.64; H12 -2.23 2.57 5.60; H13 -1.80 3.66 4.23; H14 -3.47 3.65 4.86; N15 -2.96 1.97 3.69; C16 -4.22 1.33 4.08; H17 -4.38 0.41 3.50; H18 -4.21 1.07 5.15; H19 -5.07 2.01 3.90; C20 2.98 0.84 4.53; H21 4.05 0.61 4.39; H22 2.83 1.18 5.57; H23 2.72 1.66 3.84; N24 2.16 -0.36 4.27; C25 2.48 -1.40 5.28; H26 2.24 -1.03 6.29; H27 1.90 -2.31 5.08; H28 3.55 -1.65 5.23; C29 0.48 2.85 5.25; H30 -0.13 3.54 5.87; H31 0.32 3.10 4.19; H32 1.54 3.07 5.49; N33 0.16 1.46 5.51; C34 0.37 1.15 6.92; H35 0.21 0.08 7.12; H36 -0.33 1.73 7.55; H37 1.39 1.42 7.26; Si(l) -0.27 -1.01 1.88; Si(l) -1.78 1.14 2.65; Si(l) 2.05 -0.99 2.53"}}, "notes": ["On the clean face's lowest proposed path DFT found no saddle, as it only falls towards the products, so there is no top to compare.", "Some of the clean face's values are from a cell of another width."], "doubts": ["Some of these results are doubtful; see the notes after them."], "notes_on_the_results": {"doubts": ["Mo(N(CH3)2)4* moves distant atoms of the slab or the layer by up to 1.4 Å, so its energy may include a change of the face itself.", "In rev-vdW-DF2 1 of 4 starts of Mo(N(CH3)2)4* didn't stay as they were. The lowest of those moved an atom of the surface by 1.7 Å, 0.65 eV below the given state, which may be short-lived.", "In rev-vdW-DF2 1 of 6 starts of Mo(N(CH3)2)4* on the clean face didn't stay as they were. The lowest of those became Mo(N(CH3)2)3* + N(CH3)2*, 0.16 eV below the given state, which may be short-lived.", "Mo(N(CH3)2)3* moves an atom of the slab or the layer by 1.15 Å, so it doesn't simply lie on the face as that was cut.", "In rev-vdW-DF2 1 of 4 starts of Mo(N(CH3)2)3* didn't stay as they were. The lowest of those moved an atom of the surface by 1.6 Å, 0.11 eV above the given state.", "N(CH3)2* moves distant atoms of the slab or the layer by up to 1.22 Å, so its energy may include a change of the face itself.", "The layer itself may not last. In rev-vdW-DF2 a structure of it in which a copy rose out of contact with the slab lay 0.45 eV lower, and was set aside."]}, "run_times": ["a search for a fragment's layers with the learned potential PET-MAD (151 atoms): 5,990 s on 16 vCPUs (AMD EPYC).", "anneals by molecular dynamics, and relaxations with a learned potential, and not DFT, 2 runs (138 to 140 atoms): 32 to 97 s each on one shared H100.", "relaxations with a learned potential, and not DFT, 2 runs (138 to 140 atoms): 2 s each on one shared H100.", "rev-vdW-DF2 relaxation of a slab in our DFT code, 11 runs (138 to 140 atoms): 125 to 1,508 s each on 16 vCPUs (AMD EPYC, Intel Xeon).", "rev-vdW-DF2 single point on a slab in our DFT code, with a search for lower electronic states, 4 runs (138 to 175 atoms): 54 to 1,165 s each on 16 vCPUs (AMD EPYC, Intel Xeon).", "a search for a fragment's poses with the learned potential PET-MAD (175 atoms): 2,614 s on 16 vCPUs (AMD EPYC).", "a search for a step's saddles with the learned potential PET-MAD (175 atoms): 3,397 s on 16 vCPUs (AMD EPYC).", "rev-vdW-DF2 search for a saddle and its ends in our DFT code, with the learned potential PET-MAD choosing the steps (175 atoms): 7,152 s on 16 vCPUs (AMD EPYC).", "r²SCAN+rVV10 single point on a slab in our DFT code, with a search for lower electronic states, 2 runs (138 to 175 atoms): 135 to 474 s each on 16 vCPUs (AMD EPYC, Intel Xeon).", "optB88-vdW single point on a slab in our DFT code, with a search for lower electronic states, 2 runs (138 to 175 atoms): 101 to 133 s each on 16 vCPUs (AMD EPYC, Intel Xeon).", "RPBE single point on a slab in our DFT code, with a search for lower electronic states, 2 runs (138 to 175 atoms): 52 to 82 s each on 16 vCPUs (Intel Xeon).", "rev-vdW-DF2 force constants of an adsorbate by finite differences in our DFT code, 7 runs (175 atoms): 1,006 to 1,668 s each on 16 vCPUs (AMD EPYC, Intel Xeon)."]}